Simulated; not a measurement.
{"formula": "Ba2Rh3IrSb4", "space_group": "P-4m2", "property": "electric field gradients and quadrupole couplings", "method": {"name": "r²SCAN", "program": "dft", "known_error": "In our tests on 74 crystals, none a known magnet or with a U, 83 quadrupole couplings lay typically 10% from the measured ones, but small ones can be far off, and in four salts with nearly degenerate d orbitals Fe's Mössbauer splittings were mostly 1.6 to 3 times too large."}, "notes": ["Spin–orbit coupling is left out, which can move the gradients at and beside Ir and Sb. In our tests it moved some heavy elements' by next to nothing, and Bi's in Bi₂Se₃ by over half.", "The gradients are those of the magnetic state, whose order, uneven filling of the orbitals or slight distortion can give a site a gradient or an asymmetry that the structure's symmetry forbids."], "caution": "Some of these results are doubtful; see the notes after them.", "structure": {"cell": {"a": 4.65, "c": 10.721}, "sites": [["Ba", "2g", 0, 0.5, 0.251], ["Rh", "1a", 0, 0, 0], ["Rh", "2g", 0, 0.5, 0.6197], ["Ir", "1b", 0.5, 0.5, 0], ["Sb", "1c", 0.5, 0.5, 0.5], ["Sb", "1d", 0, 0, 0.5], ["Sb", "2g", 0, 0.5, 0.8746]], "relaxed_in": "r²SCAN", "starting_structure": "a calculated one from the Alexandria database"}, "values": {"sites": null}, "ground_state": {"method": "r²SCAN", "program": "dft", "energy_above_hull_meV_per_atom": 48, "magnetic_order": "antiferromagnetic", "kind_of_order_is_decided_in_this_method": false}, "notes_on_the_results": {"notes": ["The gradients are for atoms at rest. Vzz is the tensor's principal value of largest size, in 10²¹ V/m², and η its asymmetry. C_Q is the size of eQVzz/h, for ¹⁹¹Ir, which has spin 3/2 and Q = +816 mb (Stone, IAEA, INDC(NDS)-0833, 2021). A site's number counts its element's sites in the structure's order. None is given as a value, since a gradient at Ir didn't settle.", "The gradient at Ir didn't settle, since its Vzz of about +0.34 changes by 0.21 on a coarser mesh of k-points.", "Vzz at other sites: Ba −1.07, Rh1 −2.03, Rh2 −3.95, Sb1 −22.5, Sb2 −22.5, Sb3 −3.39.", "At another element's site that isn't called unsure, a coarser mesh of k-points may change the gradient by up to a quarter, or by 0.04 × 10²¹ V/m² where it is small.", "The remaining notes are on the crystal's structure and ground state.", "The magnetic order is undecided, since the lowest states are too close to rank with confidence. DFT often gives a metal weak moments that the real one lacks, so this one's may not be real.", "Spin–orbit coupling takes the ground state's density of states at the Fermi level from 0.50 to 0.61 per eV per atom.", "The moments vanish in a run with spin–orbit coupling, so the magnetic order that is given may exist only without it."]}, "run_times": {"this_property": ["r²SCAN single point with electric field gradients, 2 runs (20 atoms, spin-polarised, 800 eV cutoff): 4.0 min (256 k-points) and 11 min (392 k-points) on 16 vCPUs (AMD EPYC)."]}}